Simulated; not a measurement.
{"formula": "ZrSiS", "space_group": "P4/nmm", "property": "sound speeds, the Debye temperature, and rough estimates of the thermal conductivity", "method": {"name": "Christoffel's equation for sound, starting from the crystal as relaxed in r²SCAN", "program": "VASP 6.6.1", "run_in": "r²SCAN", "by_quantity": ["Debye temperature, longitudinal speed of sound, transverse speed of sound: r²SCAN, from the elastic constants"], "in_general": "The elastic constants, from strained cells in the ground state's own method, give the speeds and the Debye temperature. Cahill's model gives the conductivity of a glass, and Slack's formula a rough one for the crystal, with no scattering calculated and the anharmonicity guessed from Poisson's ratio. In our test on 51 measured crystals, with r²SCAN's elastic constants, Slack's was typically off by a factor of 2.6, either way. The ground state's own program gives the stresses. Our own scripts fit the elastic constants to them, and apply the published formulas."}, "structure": {"origin_choice": 2, "cell": {"a": 3.553, "c": 8.129}, "sites": [["Zr", "2c", 0.25, 0.25, 0.2687], ["Si", "2a", 0.75, 0.25, 0], ["S", "2c", 0.25, 0.25, 0.6228]], "relaxed_in": "r²SCAN", "starting_structure": "a measured one from the Crystallography Open Database"}, "values": {"longitudinal_sound_speed_of_a_polycrystal_in_km/s": 7.28, "shear_sound_speed_of_a_polycrystal_in_km/s": 4.39, "Debye_mean_of_the_sound_speeds_in_km/s": 4.83, "highest_sound_speed_in_any_direction_in_km/s": 7.83, "lowest_sound_speed_in_any_direction_in_km/s": 3.96, "acoustic_impedance_of_a_polycrystal_in_MRayl": 35.7, "Debye_temperature_from_the_elastic_constants_in_K": 559, "least_lattice_thermal_conductivity_at_300_K_by_Cahill's_model_in_W/(m_K)": 1.11, "lattice_thermal_conductivity_at_300_K_by_Slack's_formula_in_W/(m_K)": null}, "notes_on_the_results": {"notes": ["Sound, from the elastic constants by VASP's r²SCAN: in a polycrystal 7.28 km/s lengthwise and 4.39 in shear, from a bulk modulus of 134 GPa, a shear modulus of 94.6 GPa and a density of 4.90 g/cm³. Its acoustic impedance is 35.7 MRayl.", "The three waves' speeds in km/s are 7.47, 5.12 and 4.30 along a; 6.43, 4.30 and 4.30 along c. Over all directions they range from 3.96 to 7.83.", "Debye temperature: 559 K, from a mean speed of 4.83 km/s, which is over the single crystal's directions and weights the slowest waves most.", "Cahill's model gives 1.11 W/(m K) at 300 K for the conductivity that its lattice would have as a glass, which is roughly the least that it could have.", "In r²SCAN it is a metal, whose electrons carry and scatter heat, so Slack's estimate is left out."]}, "run_times": {"this_calculation": ["The learned potential PET-OMat, finite-difference Hessian to precondition DFT's relaxation, 4 runs (6 atoms): 9 to 10 s each on 4 vCPUs (AMD EPYC), summing to 39 s.", "VASP, r²SCAN relaxation in a fixed cell for the elastic constants, 2 runs (6 atoms, 3,249 k-points, 3 steps): 12 to 14 min each on 32 vCPUs.", "VASP, r²SCAN relaxation in a fixed cell for the elastic constants, 2 runs (6 atoms, 3,249 k-points, 3 steps): 13 to 14 min each on 16 vCPUs (AMD EPYC).", "Together these used 21 vCPU-hours."]}}